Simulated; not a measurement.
{"fragment": "COOH", "formula": "CHO2", "face": "δ-Ni₂Si(100)", "about": "Part of a network of reactions for the thermal atomic layer deposition of Ni2Si on itself. The slab was cut from the crystal at rev-vdW-DF2's lattice (a = 5.016, b = 3.715, c = 7.040 Å), and is 6.9 Å thick, with its lowest 44% of atoms held and Ni outermost. In rev-vdW-DF2 it had the lowest surface energy, by only 1 to 3%, of 57 endings of 9 low-index faces that aren't polar, each in its smallest cell, at chemical potentials midway between those of the film's equilibria with its two neighbouring solids. In rev-vdW-DF2's tests of this slab with Cl, CO and an adatom, a finer k-mesh than the energies' moved an energy of adsorption by up to 0.007 eV (0.5%), a wider cell (where the site was the same) by 0.009 eV (0.7%), and more held layers by 0.07 eV (5.0%), where the percentages are of those energies' mean size. The film is taken to be this form of the crystal, though it may grow in another, or be amorphous.", "method": "Plane-wave PAW DFT. rev-vdW-DF2 made the structures and vibrations, from starts that learned potentials proposed, and r²SCAN+rVV10, optB88-vdW and RPBE are single points on those structures. optB88-vdW is close kin to rev-vdW-DF2, so their agreement shows little, and RPBE has no dispersion, so it binds large fragments too weakly. A star marks what is adsorbed. Each fragment is alone in its cell on a clean face, where a film that grows is crowded and rough. Energies are electronic, with no zero-point energy unless they say so. The slab is Ni48Si24, with its lowest 32 atoms held, in a cell of 1.05 nm² by 22.5 Å, with a dipole correction. Its k-mesh is 2×2 shifted for structures and 3×3 for energies, which are extrapolated from a Gaussian smearing of 0.2 eV. Each energy had a search for lower electronic states. rev-vdW-DF2's also tested for a magnet, and the other methods have spin only where it found one. Free molecules and solids were relaxed in rev-vdW-DF2 too, in cells and meshes of their own, and each method has one cutoff for them and the slab. Atoms count as bonded within 1.22 times the sum of their covalent radii plus 0.1 Å, and hollows of different stacking aren't told apart. Wavenumbers are with the slab held still, so by the reduced mass the stretch of a bond to one of its atoms is too low, by up to about half where that atom is much the lighter.", "search": "The learned potential PET-MAD relaxed 112 starts, which were made by docking it at random sites. It then tried 64 changes to the lowest. Another learned potential relaxed 144 more starts. DFT relaxed 3 of the proposed structures.", "known_errors": ["Against 9 binding energies of H, O and small molecules on Ru, Rh and Ir, derived from measurements, the mean absolute error was 0.33 eV (29% of the mean size) in rev-vdW-DF2, 0.49 (43%) in r²SCAN+rVV10, 0.33 (29%) in optB88-vdW and 0.29 (25%) in RPBE. In rev-vdW-DF2, all of them were too strong. RPBE's error is mostly that of NH₃ and two alkanes, which it binds too weakly or not at all. In rev-vdW-DF2, 7 differences between them of over 0.2 eV (0.61 on average) were 25% off, and 100% had the right sign. So rev-vdW-DF2 missed our pass mark (0.2 eV and 25%, with differences under 50% off and 85% right in sign). Trends between faces are barely tested. No measured case had a halogen, a precursor or a large ligand, or was on Mo or a compound.", "A random 75 early fragments were searched again, about three times as hard and from another seed. In rev-vdW-DF2 that found a state over 0.1 eV lower (3% of a mean formation energy) in 6 of them, by at most 0.8 eV. The larger ones among them had had about 50 to 65 starts on PET-MAD, where later ones have 112."], "first_starts_that_became_something_else_on_PET-MAD": {"CO2* + H*": 7, "CO* + OH*": 7}, "formation_energy_eV": {"reaction": "2 H2O(g) + CH4(g) → COOH* + 3.5 H2(g)", "rev-vdW-DF2": 1.23, "r²SCAN+rVV10": 1.33, "optB88-vdW": 1.17, "RPBE": 1.98, "range": "0.81 eV, 57% of their mean size (0.16 eV without RPBE)", "signs": "agree"}, "in_rev-vdW-DF2": {"bonded": "O to 1 Ni; C to 1 Ni", "bonds_to_the_slab_Å": {"O1–Ni(s)": [1.97], "C2–Ni(s)": [1.9]}, "own_bonds_Å": {"O1–C2": 1.27, "C2–O3": 1.34, "O3–H4": 0.99}, "bader_charge_e": -0.45, "bader_charges_e": {"O1": -1.15, "C2": 1.22, "O3": -1.07, "H4": 0.55}, "work_function_eV": {"clean": 4.95, "with_it": 4.78}, "d_band_centre_of_the_bonded_atoms_when_clean_eV": -1.33, "largest_move_of_a_slab_atom_Å": 0.29, "wavenumbers_cm-1": "54 147 176 252 324 437 657 685 1100 1251 1398 3468", "poses_and_their_eV_above_it_on_the_structures_mesh": [["O to 1 Ni; C to 1 Ni", 0.0], ["C to 1 Ni; O to 1 Ni", 0.17], ["O to 1 Si; C to 1 Ni", 0.23]], "structure_Å": "O1 0.00 0.00 1.69; C2 0.92 -0.86 1.62; O3 1.32 -1.39 2.79; H4 0.79 -0.97 3.51; Ni(s) -0.71 0.86 0.07; Ni(s) 1.80 -1.49 0.06"}, "run_times": ["a search for a fragment's poses with the learned potential PET-MAD (76 atoms): 725 s on 16 vCPUs (AMD EPYC).", "relaxations with a learned potential, and not DFT (76 atoms): 25 s on one shared H100.", "rev-vdW-DF2 relaxation of a slab, 4 runs (72 to 76 atoms): 23 to 138 s each on 16 vCPUs (AMD EPYC, Intel Xeon).", "rev-vdW-DF2 single point on a slab, with a search for lower electronic states, 3 runs (72 to 76 atoms): 21 to 417 s each on 16 vCPUs (AMD EPYC).", "r²SCAN+rVV10 single point on a slab, with a search for lower electronic states, 2 runs (72 to 76 atoms): 89 to 224 s each on 16 vCPUs (AMD EPYC, Intel Xeon).", "optB88-vdW single point on a slab, with a search for lower electronic states, 2 runs (72 to 76 atoms): 32 to 217 s each on 16 vCPUs (AMD EPYC, Intel Xeon).", "RPBE single point on a slab, with a search for lower electronic states, 2 runs (72 to 76 atoms): 26 to 52 s each on 16 vCPUs (AMD EPYC, Intel Xeon).", "rev-vdW-DF2 force constants of an adsorbate by finite differences in the DFT code (76 atoms): 255 s on 16 vCPUs (AMD EPYC)."]}